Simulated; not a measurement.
{"formula": "Ba2CuMgMo2F14", "space_group": "C2/c", "property": "magnetic ground state among collinear orders", "method": {"name": "r²SCAN+U (U = 2.7 eV on Mo)", "program": "dft", "known_error": "On oxides and halides with a U in our tests, it told rightly whether a magnet has a net moment or is an antiferromagnet in 158 of 184, missed measured ordered moments by 0.3 μB on average, and gave an order to 10 of 11 that really have none. Its competing phases and elements may have used any of our builds. Put on one zero, their energies agreed within 0.13 meV per atom in nine of ten, but about one magnetic run in fifty ended in another state."}, "notes": ["The moments are spins alone, and a site's is that within a sphere whose radius is about 0.4 of its atom's shortest bond. That holds only a third to three quarters of a 4d or 5d ion's spin.", "A label such as F1 counts that element's sites, in the structure's order.", "The gap in r²SCAN+U may be too narrow, but a U on Mo or W can also open a gap in a crystal that is really a metal."], "caution": "Some of these results are doubtful; see the notes after them.", "values": {"magnetic_order": "ferrimagnetic", "kind_of_order_is_decided_in_this_method": false, "net_moment_μB_per_formula_unit": 5.0, "magnetisation_T": 0.21, "site_moments_μB": {"Cu": -0.75, "Mo": 1.7, "F1": 0.03, "F2": -0.05, "F7": 0.04}, "list_of_orders": [{"order": "the ground state's order (spins opposed in all of the Cu–Mo pairs at 3.57 Å, all at 3.72 Å, none of the Mo–Mo pairs at 4.98 Å and all of the Cu–Mo pairs at 5.74 Å)", "energy_meV_per_magnetic_atom": -21}, {"order": "spins opposed in all of the Cu–Mo pairs at 3.57 Å, all at 3.72 Å, none of the Mo–Mo pairs at 4.98 Å and none of the Cu–Mo pairs at 5.74 Å", "energy_meV_per_magnetic_atom": -21}, {"order": "spins opposed in all of the Cu–Mo pairs at 3.57 Å, none at 3.72 Å, none of the Mo–Mo pairs at 4.98 Å and half of the Cu–Mo pairs at 5.74 Å", "energy_meV_per_magnetic_atom": -21}, {"order": "parallel spins", "energy_meV_per_magnetic_atom": 0}]}, "structure": {"cell": {"a": 14.247, "b": 5.208, "c": 14.923, "beta": 90.32}, "sites": [["Ba", "8f", 0.1816, 0.4161, 0.1215], ["Cu", "4a", 0, 0, 0], ["Mg", "4e", 0, 0.9465, 0.25], ["Mo", "8f", 0.1187, 0.4793, 0.3732], ["F", "8f", 0.0092, 0.3696, 0.6669], ["F", "8f", 0.0407, 0.0847, 0.1184], ["F", "8f", 0.0755, 0.3062, 0.4924], ["F", "8f", 0.1066, 0.1794, 0.2807], ["F", "8f", 0.1428, 0.2088, 0.9548], ["F", "8f", 0.1763, 0.3111, 0.7719], ["F", "8f", 0.2475, 0.1152, 0.5917]], "relaxed_in": "r²SCAN+U (U = 2.7 eV on Mo)", "starting_structure": "a calculated one from the Materials Project"}, "ground_state": {"method": "r²SCAN+U", "program": "dft", "energy_above_hull_meV_per_atom": 38}, "notes_on_the_results": {"notes": ["By their coarse meshes of k-points, the list's energies can be several meV off.", "The magnetic order is undecided, since the lowest states are too close to rank with confidence. One of them has opposed spins and no net moment, and the values are for another. Spins are opposed in all of the Cu–Mo pairs at 3.56 Å and in all at 3.72 Å.", "This is the lowest state found from 22 collinear starts. The list's distances and energies, per Cu or Mo atom, are from rougher runs with fewer k-points, on the structure relaxed from parallel spins. With the two compared states relaxed and with the full k-points, this state lies 22 meV per Cu or Mo atom below parallel spins. The list leaves out further states, from −21 up."]}}